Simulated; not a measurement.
{"formula": "H2I3", "space_group": "Fdd2", "property": "plasma frequency and Fermi velocity", "method": {"name": "r²SCAN+rVV10", "program": "The DFT code and BoltzTraP2 26.3.1", "known_error": "In our tests on 28 metals, its plasma frequencies missed the measured ones by 13% in the median and were mostly too high, most of all in the magnets Fe and FeSn, at 1.7 and 2.6 times the measured."}, "notes": ["BoltzTraP2 interpolated the bands from 3234 irreducible k-points. The sums over the Fermi surface are at 300 K, without spin–orbit coupling. The plasma frequency is Drude's, unscreened. All electrons are taken to have one mean free path λ, which isn't calculated. Correlations that make electrons heavier are left out."], "caution": "Some of these results are doubtful; see the notes after them.", "structure": {"cell": {"a": 2.966, "b": 26.321, "c": 15.75}, "sites": [["H", "16b", 0.0641, 0.0122, 0], ["I", "8a", 0, 0, 0.7353], ["I", "16b", 0.099, 0.3752, 0.1102]], "relaxed_in": "r²SCAN+rVV10", "starting_structure": "a calculated one from the Alexandria database"}, "values": {"plasma_frequency_eV": 5.57, "rms_fermi_velocity_1e5_m_per_s": 8.56, "resistivity_times_mean_free_path_1e-16_ohm_m2": 19.0, "lowest_plasma_frequency_eV": 1.49, "highest_plasma_frequency_eV": 9.4, "resistivity_times_mean_free_path_along_best_axis_1e-16_ohm_m2": 7.7, "resistivity_times_mean_free_path_along_worst_axis_1e-16_ohm_m2": 75.1}, "ground_state": {"method": "r²SCAN+rVV10", "program": "dft", "energy_above_hull_meV_per_atom": 90, "magnetic_order": "none"}, "notes_on_the_results": {"notes": ["The plasma frequency is 9.40 eV along a, 1.63 along b and 1.49 along c, with a root mean square of 5.57. On their own k-mesh, these sums have 0.50 states per eV and atom at the Fermi level.", "The resistivity times λ is 7.70 × 10⁻¹⁶ Ω m² along a, 69.7 along b and 75.1 along c, with a harmonic mean of 19.0.", "Its free electrons move almost only along one direction. Such a metal often opens a gap by a Peierls distortion, which needs a larger cell or less symmetry than the relaxation allows.", "The remaining notes are on the crystal's structure and ground state.", "The crystal's relaxation moved far from the starting structure.", "In our runs, under 1% of the halogen-rich crystals that began from a measured structure were metals without moments. So the real crystal may distort, split its valences or take moments, and have a gap, though HSE06 seldom opened one in such a metal's own structure."]}, "run_times": {"this_property": ["r²SCAN+rVV10 single point with band energies, 10 runs (10 atoms, 225 k-points): from 26 s (bands at 76 k-points) to 89 s (bands at 920 k-points) on 16 vCPUs (Intel Xeon), summing to 8.5 min.", "BoltzTraP2, band interpolation and Boltzmann transport, 4 runs (10 atoms, 6 bands): from 4 s (76 irreducible k-points) to 6 s (920 irreducible k-points) on 4 vCPUs (AMD EPYC), summing to 19 s.", "BoltzTraP2, band interpolation and Boltzmann transport (10 atoms, 6 bands, 3,234 irreducible k-points): 38 s on 32 vCPUs (Intel Xeon).", "Together these used 2.6 vCPU-hours."]}}